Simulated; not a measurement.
{"layers_of": "C", "formula": "C", "series": "Only the coverage changes.", "face": "Al₃Ti(110)", "about": "Part of a network of reactions for the thermal atomic layer deposition of Al3Ti on itself. The slab was cut from the crystal at rev-vdW-DF2's lattice (a = 3.833, c = 8.610 Å), and is 8.1 Å thick, with its lowest 57% of atoms held and Al outermost. In rev-vdW-DF2 it had the lowest surface energy of 23 endings of 9 low-index faces that aren't polar, each in its smallest cell, at chemical potentials midway between those of the film's equilibria with its two neighbouring solids. In rev-vdW-DF2's tests of this slab with Cl, CO and an adatom, a finer k-mesh than the energies' moved an energy of adsorption by up to 0.03 eV (1.9%), a wider cell (where the site was the same) by 0.007 eV (0.5%), and more held layers by 0.07 eV (4.5%), where the percentages are of those energies' mean size.", "method": "Plane-wave PAW DFT in our DFT code. rev-vdW-DF2 made the structures and vibrations, from starts that learned potentials proposed, and r²SCAN+rVV10, optB88-vdW and RPBE are single points on those structures. optB88-vdW is close kin to rev-vdW-DF2, so their agreement shows little. RPBE has no dispersion, so it binds large fragments too weakly, to the slab and to each other. A star marks what is adsorbed. Energies are electronic, with no zero-point energy unless they say so. PET-MAD ran with D3 dispersion. The slab is Al66Ti18, with its lowest 48 atoms held, in a cell of 1.40 nm² by 22.5 Å, with a dipole correction. Its k-mesh is 2×2 shifted for structures and 3×3 shifted for energies, which are extrapolated from a Gaussian smearing of 0.2 eV. Each energy had a search for lower electronic states. rev-vdW-DF2's also tested for a magnet, and the other methods have spin only where it found one. Each layer is the lowest that was found with every copy whole and touching the slab, and with no atom of the slab over about 1.8 Å from its site. It has to repeat with the cell, so an order that doesn't fit is missed. Copies may not come within bonding distance, of about 1.25 single bonds, except by metal, Si or B atoms, or as bare P. Nothing here tests a layer against breaking up, or against a compound of the film.", "known_errors": ["Against 9 binding energies of H, O and small molecules on Ru, Rh and Ir, derived from measurements, the mean absolute error was 0.33 eV (29% of the mean size) in rev-vdW-DF2, 0.49 (43%) in r²SCAN+rVV10, 0.33 (29%) in optB88-vdW and 0.29 (25%) in RPBE. In rev-vdW-DF2, all of them were too strong. RPBE's error is mostly that of NH₃ and two alkanes, which it binds too weakly or not at all. In rev-vdW-DF2, 7 differences between them of over 0.2 eV (0.61 on average) were 25% off, and 100% had the right sign. So rev-vdW-DF2 missed our pass mark (0.2 eV and 25%, with differences under 50% off and 85% right in sign). Trends between faces are barely tested. No measured case had a halogen, a precursor or a large ligand, or was on Mo or a compound.", "Against the 7 densest layers seen in vacuum on Ru and Rh, the mean absolute error was 0.10 of a layer (17% of the mean size) in rev-vdW-DF2, 0.14 (23%) in r²SCAN+rVV10, 0.10 (17%) in optB88-vdW and 0.08 (14%) in RPBE. Ours end where one more molecule binds by under 30 kT, partly at assumed temperatures, and Cl's and Br's were 56% and 31% too dense in rev-vdW-DF2, though slow sticking may limit the measured ones. Against 2 measured falls of binding with coverage on Ru, the mean absolute error was 0.18 eV (41% of the mean size) in rev-vdW-DF2, 0.15 (34%) in r²SCAN+rVV10, 0.18 (40%) in optB88-vdW and 0.07 (16%) in RPBE. So rev-vdW-DF2 met our pass mark (20% in the layers, and 0.2 eV and 50% in the falls). No measured case was of a large ligand, or on Mo or a compound.", "For 42 random fragments and faces, a search twice as long from another seed differed by 0.010 eV a copy on average over 216 counts (4% of their mean change with coverage), and 0.24 at worst, where no atom of the slab had moved by over 0.8 Å. Where one had, it was 0.037 eV a copy on average over 69 counts (11% of their mean change with coverage), and 0.23 at worst.", "In 54 random cases with no spin in the narrower cells, VASP's r²SCAN+rVV10 gave the changes in a copy's mean energy with coverage within 0.011 eV of this program's on average (2.4% of their mean size), and 0.05 eV at worst."], "search": "At each count the learned potential PET-MAD began 64 to 128 relaxations, of ordered and random arrangements and of changes to the lowest. Another learned potential also ranked the lowest, with short anneals. DFT relaxed up to 4 of each count, and a lower one may exist.", "reaction": "CH4(g) → C* + 2 H2(g)", "how_to_read": "A further copy's energy is the mean for those added since the row before. Structures have z from the clean slab's highest atom. Only the last listed copy vibrates, with everything else still, and it needn't be a typical one.", "clean_face_in_rev-vdW-DF2": {"sides_Å": [[10.84, 0.0], [-2.71, 12.91]], "repeats_of_its_smallest_cell": 6, "work_function_eV": 4.3, "highest_atoms_Å": "Ti 2.71 0.00 -1.28; Ti 8.13 0.00 -1.28; Ti 5.42 4.30 -1.28; Ti 0.00 4.30 -1.28; Ti 2.71 8.61 -1.28; Ti 8.13 8.61 -1.28; Al 5.42 0.00 -1.10; Al 0.00 0.00 -1.10; Al 8.13 4.30 -1.10; Al 2.71 4.30 -1.10; Al 5.42 8.61 -1.10; Al 0.00 8.61 -1.10; Al 4.06 2.15 0.00; Al 9.49 2.15 0.00; Al 6.78 6.46 0.00; Al 1.36 6.46 0.00; Al 4.07 10.76 0.00; Al -1.36 10.76 0.00; Al 6.78 2.15 0.00; Al 1.35 2.15 0.00; Al -1.36 6.46 0.00; Al 4.07 6.46 0.00; Al 6.78 10.76 0.00; Al 1.36 10.76 0.00"}, "layers": [{"copies": 1, "per_nm²": 0.7, "each_further_copy_eV": {"rev-vdW-DF2": 2.13, "r²SCAN+rVV10": 2.34, "optB88-vdW": 2.05, "RPBE": 2.52, "range": "0.47 eV, 21% of their mean size (0.29 eV without RPBE)", "signs": "agree"}, "in_rev-vdW-DF2": {"copies_by_their_bonds": {"C to 3 Al and 1 Ti": 1}, "bonds_to_the_slab_Å": {"C–Al": "2.02", "C–Ti": "1.96"}, "mean_bader_charge_e": -2.43, "work_function_eV": 4.31, "largest_move_of_a_slab_atom_Å": 0.21, "the_last_copy's_wavenumbers_cm-1": "426 525 541", "structure_Å": "C -1.39 4.30 0.13"}}, {"copies": 3, "per_nm²": 2.1, "mean_of_all_copies_eV": {"rev-vdW-DF2": 2.05, "r²SCAN+rVV10": 2.3, "optB88-vdW": 1.96, "RPBE": 2.51}, "in_rev-vdW-DF2": {"copies_by_their_bonds": {"C to 4 Al and 1 Ti": 2, "C to 3 Al and 1 Ti": 1}, "bonds_to_the_slab_Å": {"C–Al": "1.93 to 2.35", "C–Ti": "1.96 to 2.00"}, "to_the_nearest_other_copy_Å": "3.29 to 5.09", "copies_under_a_slab_atom": 1, "work_function_eV": 4.11, "largest_move_of_a_slab_atom_Å": 0.97, "the_last_copy_is_bonded": "C to 3 Al and 1 Ti", "the_last_copy's_wavenumbers_cm-1": "426 471 688", "structure_Å": "C 4.62 3.03 -0.32; C 8.91 7.17 -0.40; C 9.59 4.00 0.16"}}, {"copies": 6, "per_nm²": 4.3, "mean_of_all_copies_eV": {"rev-vdW-DF2": 1.83, "r²SCAN+rVV10": 2.06, "optB88-vdW": 1.73, "RPBE": 2.29}, "in_rev-vdW-DF2": {"copies_by_their_bonds": {"C to 4 Al and 1 Ti": 4, "C to 4 Al and 2 Ti": 2}, "bonds_to_the_slab_Å": {"C–Al": "1.99 to 2.35", "C–Ti": "1.97 to 2.52"}, "to_the_nearest_other_copy_Å": "2.85 to 3.11", "copies_under_a_slab_atom": 2, "mean_bader_charge_e": -2.66, "work_function_eV": 4.1, "largest_move_of_a_slab_atom_Å": 1.31, "the_last_copy_is_bonded": "C to 4 Al and 2 Ti", "the_last_copy's_wavenumbers_cm-1": "343 438 605", "structure_Å": "C 3.64 4.74 0.15; C 9.42 7.52 -0.37; C 9.06 4.74 0.15; C 1.80 14.78 -0.66; C 4.00 7.52 -0.37; C 7.22 14.78 -0.66"}}, {"copies": 9, "per_nm²": 6.4, "mean_of_all_copies_eV": {"rev-vdW-DF2": 1.9, "r²SCAN+rVV10": 2.13, "optB88-vdW": 1.8, "RPBE": 2.37}, "in_rev-vdW-DF2": {"copies_by_their_bonds": {"C to 4 Al and 1 Ti": 5, "C to 3 Al and 1 Ti": 4}, "bonds_to_the_slab_Å": {"C–Al": "1.91 to 2.20", "C–Ti": "1.99 to 2.09"}, "to_the_nearest_other_copy_Å": "2.94 to 3.07", "copies_under_a_slab_atom": 5, "work_function_eV": 4.29, "largest_move_of_a_slab_atom_Å": 1.15, "the_last_copy_is_bonded": "C to 4 Al and 1 Ti", "the_last_copy's_wavenumbers_cm-1": "367 475 594", "structure_Å": "C 9.07 7.41 -0.69; C 6.54 5.53 -0.55; C 4.16 3.90 0.21; C 4.21 13.20 0.15; C 6.64 8.61 0.45; C 3.62 7.05 -0.50; C 1.11 8.67 0.10; C 3.65 10.19 -0.52; C 9.33 -1.43 -0.65"}}, {"copies": 12, "per_nm²": 8.6, "mean_of_all_copies_eV": {"rev-vdW-DF2": 1.77, "r²SCAN+rVV10": 1.97, "optB88-vdW": 1.66, "RPBE": 2.21}, "in_rev-vdW-DF2": {"copies_by_their_bonds": {"C to 4 Al and 1 Ti": 6, "C to 4 Al and 2 Ti": 3, "C to 3 Al and 1 Ti": 2, "C to 3 Al and 2 Ti": 1}, "bonds_to_the_slab_Å": {"C–Al": "1.93 to 2.43", "C–Ti": "1.96 to 2.58"}, "to_the_nearest_other_copy_Å": "2.82 to 3.06", "copies_under_a_slab_atom": 6, "work_function_eV": 4.08, "largest_move_of_a_slab_atom_Å": 1.59, "the_last_copy_is_bonded": "C to 4 Al and 1 Ti", "the_last_copy's_wavenumbers_cm-1": "349 439 638", "structure_Å": "C 3.94 4.83 0.32; C 1.34 7.95 0.26; C 6.48 7.87 0.28; C 4.12 10.10 -0.60; C 6.81 5.32 -0.88; C 7.43 10.74 -0.40; C 4.05 2.00 -0.71; C 9.37 7.56 -0.71; C 6.71 0.03 0.31; C 9.49 4.36 -2.51; C 1.31 0.05 0.10; C 9.47 4.91 0.50"}}, {"copies": 15, "per_nm²": 10.7, "mean_of_all_copies_eV": {"rev-vdW-DF2": 1.71, "r²SCAN+rVV10": 1.9, "optB88-vdW": 1.61, "RPBE": 2.18}, "in_rev-vdW-DF2": {"copies_by_their_bonds": {"C to 4 Al and 1 Ti": 6, "C to 3 Al and 1 Ti": 4, "C to 4 Al and 2 Ti": 3, "C to 5 Al and 1 Ti": 2}, "bonds_to_the_slab_Å": {"C–Al": "1.95 to 2.48", "C–Ti": "1.97 to 2.20"}, "to_the_nearest_other_copy_Å": "2.98 to 3.22", "copies_under_a_slab_atom": 9, "work_function_eV": 4.18, "largest_move_of_a_slab_atom_Å": 1.72, "the_last_copy_is_bonded": "C to 4 Al and 2 Ti", "the_last_copy's_wavenumbers_cm-1": "385 448 512", "structure_Å": "C 3.83 7.33 -0.55; C 5.69 0.63 0.17; C 6.69 8.87 0.21; C 8.43 1.39 -1.12; C 2.98 1.33 -1.16; C -1.35 10.56 -0.58; C 6.65 5.71 -0.67; C 1.19 5.72 -0.57; C 0.28 0.57 0.21; C -1.60 7.28 -0.54; C 4.24 4.09 0.17; C 9.45 4.36 -2.52; C 9.67 4.07 0.44; C 1.28 8.87 0.24; C 4.05 10.62 -0.58"}}, {"copies": 16, "per_nm²": 11.4, "mean_of_all_copies_eV": {"rev-vdW-DF2": 1.69, "r²SCAN+rVV10": 1.88, "optB88-vdW": 1.6, "RPBE": 2.16}, "in_rev-vdW-DF2": {"copies_by_their_bonds": {"C to 4 Al and 1 Ti": 7, "C to 3 Al and 1 Ti": 4, "C to 4 Al and 2 Ti": 4, "C to 5 Al and 1 Ti": 1}, "bonds_to_the_slab_Å": {"C–Al": "1.93 to 2.46", "C–Ti": "1.98 to 2.42"}, "to_the_nearest_other_copy_Å": "2.88 to 3.13", "copies_under_a_slab_atom": 10, "work_function_eV": 4.08, "largest_move_of_a_slab_atom_Å": 1.67, "the_last_copy_is_bonded": "C to 4 Al and 2 Ti", "the_last_copy's_wavenumbers_cm-1": "386 552 653", "structure_Å": "C 3.87 7.43 -0.51; C 5.97 0.71 0.17; C 6.81 8.83 0.20; C 8.96 1.30 -0.68; C 3.18 1.31 -1.22; C -1.44 10.46 -0.70; C 6.72 5.72 -0.61; C 1.29 5.65 -0.66; C 0.74 0.54 0.54; C -1.53 7.17 -0.59; C 4.30 4.10 0.09; C 9.45 4.25 -2.47; C 9.88 4.08 0.58; C 1.15 8.63 0.46; C 4.39 10.65 -0.50; C 1.39 11.31 -0.57"}}, {"copies": 17, "per_nm²": 12.1, "mean_of_all_copies_eV": {"rev-vdW-DF2": 1.71, "r²SCAN+rVV10": 1.89, "optB88-vdW": 1.6, "RPBE": 2.18}, "in_rev-vdW-DF2": {"copies_by_their_bonds": {"C to 4 Al and 1 Ti": 8, "C to 3 Al and 1 Ti": 6, "C to 4 Al and 2 Ti": 2, "C to 3 Al and 2 Ti": 1}, "bonds_to_the_slab_Å": {"C–Al": "1.92 to 2.36", "C–Ti": "2.00 to 2.55"}, "to_the_nearest_other_copy_Å": "2.88 to 3.09", "copies_under_a_slab_atom": 11, "work_function_eV": 4.27, "largest_move_of_a_slab_atom_Å": 1.58, "the_last_copy_is_bonded": "C to 4 Al and 1 Ti", "the_last_copy's_wavenumbers_cm-1": "412 651 724", "structure_Å": "C 7.23 2.61 -0.94; C 6.99 9.05 0.21; C 6.53 0.10 0.34; C 9.28 7.29 -0.66; C 3.86 7.31 -0.57; C 1.61 11.31 -0.91; C 9.58 4.42 0.66; C 6.71 5.73 -0.64; C 1.17 8.71 0.26; C 9.49 4.28 -2.43; C 3.48 1.32 -0.68; C 1.26 5.51 -0.54; C 4.27 4.22 0.24; C 6.82 12.02 -0.56; C 0.41 2.03 0.27; C -0.89 11.91 0.60; C 4.25 10.19 -0.68"}}, {"copies": 18, "per_nm²": 12.9, "mean_of_all_copies_eV": {"rev-vdW-DF2": 1.73, "r²SCAN+rVV10": 1.9, "optB88-vdW": 1.64, "RPBE": 2.21}, "in_rev-vdW-DF2": {"copies_by_their_bonds": {"C to 4 Al and 1 Ti": 10, "C to 4 Al and 2 Ti": 5, "C to 3 Al and 1 Ti": 3}, "bonds_to_the_slab_Å": {"C–Al": "1.93 to 2.22", "C–Ti": "1.96 to 2.58"}, "to_the_nearest_other_copy_Å": "2.71 to 3.10", "copies_under_a_slab_atom": 12, "mean_bader_charge_e": -2.65, "work_function_eV": 4.04, "largest_move_of_a_slab_atom_Å": 1.39, "the_last_copy_is_bonded": "C to 4 Al and 1 Ti", "the_last_copy's_wavenumbers_cm-1": "472 669 765", "structure_Å": "C 6.67 8.55 0.39; C 0.88 0.29 0.44; C 4.22 10.33 -0.57; C -1.17 10.33 -0.62; C 9.25 7.32 -0.71; C 6.33 0.59 0.35; C 3.85 7.31 -0.63; C 9.11 1.23 -0.97; C 6.59 5.60 -0.71; C 1.10 8.50 0.48; C 3.62 1.26 -0.83; C 9.46 4.36 -2.42; C 4.20 4.08 0.26; C 1.18 5.75 -0.35; C 6.91 11.30 -0.73; C 9.07 3.49 0.53; C 1.56 11.36 -0.68; C 1.06 2.91 -0.66"}}], "denser_layers": "With 19 copies PET-MAD's relaxations left no such layer: two copies came within bonding distance (32 starts). DFT didn't try that count. So the last row is where the search ended, and a real layer may saturate before or after it.", "lower_structures": ["In rev-vdW-DF2, with 9 in the cell, a start in which one of the slab's atoms left its site ended 0.25 eV a cell lower, so that layer is at best metastable."], "doubts": ["Some of these results are doubtful; see the notes after them."], "notes_on_the_results": {"doubts": ["With 3, 6, 9, 12, 15, 16, 17, 18 in the cell, atoms of the slab move by up to 1.7 Å, which the listed structures don't show. So those energies include a lifting of atoms or a rebuilding of the face, which wasn't searched for itself. They can lie several eV a cell above the lowest, so no further copy's energy is listed between such a row and the next."]}, "run_times": ["a search for a fragment's layers with the learned potential PET-MAD (108 atoms): 3,898 s on 16 vCPUs (AMD EPYC).", "anneals by molecular dynamics, and relaxations with a learned potential, and not DFT, 9 runs (85 to 102 atoms): 71 to 121 s each on one shared H100.", "relaxations with a learned potential, and not DFT, 9 runs (85 to 102 atoms): 1 to 2 s each on one shared H100.", "rev-vdW-DF2 relaxation of a slab in our DFT code, 34 runs (84 to 102 atoms): 22 to 147 s each on 16 vCPUs (AMD EPYC).", "rev-vdW-DF2 single point on a slab in our DFT code, with a search for lower electronic states, 11 runs (84 to 102 atoms): 23 to 285 s each on 16 vCPUs (AMD EPYC).", "r²SCAN+rVV10 single point on a slab in our DFT code, with a search for lower electronic states, 10 runs (84 to 102 atoms): 109 to 155 s each on 16 vCPUs (AMD EPYC).", "optB88-vdW single point on a slab in our DFT code, with a search for lower electronic states, 10 runs (84 to 102 atoms): 42 to 70 s each on 16 vCPUs (AMD EPYC).", "RPBE single point on a slab in our DFT code, with a search for lower electronic states, 10 runs (84 to 102 atoms): 31 to 50 s each on 16 vCPUs (AMD EPYC, Intel Xeon).", "rev-vdW-DF2 force constants of an adsorbate by finite differences in our DFT code, 9 runs (85 to 102 atoms): 72 to 103 s each on 16 vCPUs (AMD EPYC)."]}